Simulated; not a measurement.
{"formula": "NbV4W", "space_group": "F-43m", "property": "Bader charges", "method": {"name": "r²SCAN, with Bader's analysis of the density", "program": "our DFT code", "known_error": "In our tests on over 100 crystals, our DFT code's and VASP's mean charges of an element differed by 0.01 e in the median, and by about 0.3 e at most, in perchlorates, where our DFT code's match a calculation with all the electrons."}, "notes": ["A Bader charge is not an oxidation state: in a salt it's usually smaller, and in an alloy it also counts how the atoms share the space.", "Our own script averages the atoms' charges, and gives any maximum of the density on a bond between two like atoms of a non-metal or metalloid to those atoms.", "Electrons between the atoms, as in an electride, count as an atom's unless the density has a maximum there.", "The values leave out spin–orbit coupling."], "structure": {"cell": {"a": 7.043}, "sites": [["Nb", "4a", 0, 0, 0], ["V", "16e", 0.625, 0.625, 0.625], ["W", "4c", 0.25, 0.25, 0.25]], "relaxed_in": "r²SCAN", "starting_structure": "a calculated one from the Open Quantum Materials Database"}, "values": {"mean_charges_e": {"Nb": 0.7, "V": 0.08, "W": -1.01}, "mean_basin_volumes_Å3": {"Nb": 15.5, "V": 12.5, "W": 21.9}}, "ground_state": {"method": "r²SCAN", "program": "our DFT code", "energy_above_hull_meV_per_atom": 0, "magnetic_order": "none"}, "run_times": {"this_property": ["Our DFT code, r²SCAN single point with Bader charges (6 atoms, 1,024 k-points): 13 s on 4 vCPUs (AMD EPYC)."]}}